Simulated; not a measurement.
{"series": "The residual resistivity of aluminides with Nb on sites of Al, about 3 for each 100 of all the crystal's sites", "what_changes": "the host", "about": "These values are gathered from the members' own records, and the series may have further members that aren't given here. A pair of members is compared in the methods that have both. The methods disagree on it if two put it in opposite orders, each by more than any stated margin, and it's otherwise too close to tell if one is within that margin. Signs are counted likewise. A percentage is null where the mean size is within the margin. Agreement between methods doesn't show that they're right.", "quantities": [{"quantity": "the residual resistivity, in µΩ·cm", "methods_and_checks": ["The Kubo–Greenwood formula on plane-wave DFT in VASP, with our own extrapolation from an added scattering rate η to none, in three random supercells of about 200 sites, with their atoms at rest after relaxations by a learned potential and then PBEsol. The cells' scatter leaves a value unsure by several per cent or more, in all the methods alike, so close members' order is unsure. We didn't calculate whether a crystal would hold so much disorder. We compared about 680 of our results with about 3 defects for each 100 sites, in PBEsol, with the dilute limit by another method and program, which they needn't match exactly. In hosts with ample carriers, about 530 defects with no spin gave a median of 0.99 times that limit, with four fifths between 0.78 and 1.22 times, and all between 0.3 and 2.5. Another 70 weak scatterers, whose limit is under 5 µΩ·cm, gave 0.8 to 2.3 times, and 34 that were run with spin 0.2 to 1.9. In semimetals and other hosts with few carriers, 46 gave 0.1 to 3.3 times. That leaves out the cases that we call unresolved and ten whose guests lay in another place, and no larger amount was compared. The functionals share these errors, so their spread is no bound on them. This method narrowly passed its lab check on crystals. r²SCAN (or PBEsol, for three with moments) was off by a factor of 1.32 on average, where our limit for passing is 1.35, against the measured residual resistivities of 21 crystals with 2 to 26% of vacancies or solutes. It gave 0.6 to 1.3 times the measured value, but 3.5 times for one nitride whose perfect crystal is unstable. It put in the right order all ten pairs that differ only in amount, and whose measured values differ by over 20%. None had interstitials or exchanged atoms, and none was of NiAl, TiN, Ru, Mo, Rh or Ir."], "members": [{"member": "CuAl2 (θ phase), with 2.9 for each 100 of all its sites, which is 4% of its Al sites", "note": "In the relaxation up to 4 of a cell's atoms on sites moved by over 0.6 Å, so many of its defects may have changed their form, and the name says only how they began.", "r²SCAN": 44.0, "PBEsol": 43.2, "LDA": 42.9}, {"member": "NiAl (CsCl type), with 2.8 for each 100 of all its sites, which is 6% of its Al sites", "note": "Its moments began parallel, and its electrons' spins never flip. Unaligned moments or spin–orbit coupling could raise the value. r²SCAN tends to overestimate metals' moments.", "PBEsol": 38.5, "r²SCAN": 36.3, "LDA": 38.9}, {"member": "RuAl (CsCl type), with 2.8 for each 100 of all its sites, which is 6% of its Al sites", "r²SCAN": 12.6, "PBEsol": 12.8, "LDA": 12.9}], "agreement": {"margin": 2.0, "all methods": {"on_each_member's_sign": {"agree": 3, "disagree": 0}, "on_each_pair's_order": {"agree": 3, "disagree": 0}}, "PBEsol against r²SCAN": {"on_each_member's_sign": {"agree": 3, "disagree": 0}, "on_each_pair's_order": {"agree": 3, "disagree": 0}, "mean_difference": 0.533, "mean_absolute_difference_as_percent_of_the_mean_size": 3.4, "mean_absolute_difference_in_changes_between_members_as_percent_of_their_mean_size": 9.6}, "LDA against r²SCAN": {"on_each_member's_sign": {"agree": 3, "disagree": 0}, "on_each_pair's_order": {"agree": 3, "disagree": 0}, "mean_difference": 0.6, "mean_absolute_difference_as_percent_of_the_mean_size": 4.3, "mean_absolute_difference_in_changes_between_members_as_percent_of_their_mean_size": 11.8}}}]}